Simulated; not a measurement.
{"formula": "Ag2Zn2Al3", "space_group": "C2/m", "property": "plasma frequency and Fermi velocity", "method": {"name": "r²SCAN", "program": "The DFT code and BoltzTraP2 26.3.1", "known_error": "In our tests on 28 metals, its plasma frequencies missed the measured ones by 13% in the median and were mostly too high, most of all in the magnets Fe and FeSn, at 1.7 and 2.6 times the measured."}, "notes": ["BoltzTraP2 interpolated the bands from 11690 irreducible k-points. The sums over the Fermi surface are at 300 K, without spin–orbit coupling. The plasma frequency is Drude's, unscreened. All electrons are taken to have one mean free path λ, which isn't calculated. Correlations that make electrons heavier are left out."], "structure": {"cell": {"a": 13.517, "b": 2.961, "c": 6.386, "beta": 116.83}, "sites": [["Ag", "4i", 0.1457, 0, 0.4724], ["Zn", "4i", 0.4403, 0, 0.2693], ["Al", "2a", 0, 0, 0], ["Al", "4i", 0.2175, 0, 0.1353]], "relaxed_in": "r²SCAN", "starting_structure": "a calculated one from the Alexandria database"}, "values": {"plasma_frequency_eV": 6.71, "rms_fermi_velocity_1e5_m_per_s": 10.4, "resistivity_times_mean_free_path_1e-16_ohm_m2": 12.1, "lowest_plasma_frequency_eV": 5.27, "highest_plasma_frequency_eV": 7.34, "resistivity_times_mean_free_path_along_best_axis_1e-16_ohm_m2": 10.2, "resistivity_times_mean_free_path_along_worst_axis_1e-16_ohm_m2": 18.0}, "ground_state": {"method": "r²SCAN", "program": "dft", "energy_above_hull_meV_per_atom": 64, "magnetic_order": "none"}, "notes_on_the_results": {"notes": ["The plasma frequency is 7.34 eV along b, 7.31 at 27° from [101] and 5.27 at 16° from [10−1], with a root mean square of 6.71. On their own k-mesh, these sums have 0.26 states per eV and atom at the Fermi level.", "The resistivity times λ is 10.2 × 10⁻¹⁶ Ω m² at 26° from [101], 10.5 along b and 18.0 at 16° from [10−1], with a harmonic mean of 12.1."]}, "run_times": {"this_property": ["r²SCAN single point with band energies, 19 runs (7 atoms, 400 k-points): from 6 s (bands at 180 k-points) to 16 s (bands at 1,376 k-points) on 16 vCPUs (AMD EPYC), summing to 3.7 min.", "BoltzTraP2, band interpolation and Boltzmann transport, 3 runs (7 atoms, 4 bands): from 8 s (180 irreducible k-points) to 14 s (1,334 irreducible k-points) on 4 vCPUs (AMD EPYC), summing to 32 s.", "BoltzTraP2, band interpolation and Boltzmann transport, 2 runs (7 atoms, 4 bands): 37 s (4,129 irreducible k-points) and 6.7 min (11,690 irreducible k-points) on 32 vCPUs (AMD EPYC).", "Together these used 4.9 vCPU-hours."]}}